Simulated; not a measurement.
{"formula": "CdO", "space_group": "Fm-3m", "property": "point defect", "of": {"defect": "In on Cd's site"}, "method": {"name": "HSE06 supercell at one k-point, with the atoms relaxed from where r²SCAN left them after a search in PBEsol, and corrected for its size, with r²SCAN's changes of energy in a larger supercell of 128 atoms", "program": "VASP 6.6.1, with our DFT code for the band gap and the permittivities, and pydefect 0.10.1 for the correction", "known_error": "Twenty donors' levels were 0.13 eV from measured ones on average, but the eight deeper than 0.1 eV were 0.3 off and the worst 1.2; those tests had no larger supercell, no relaxation in the hybrid and no host whose gap r²SCAN closes."}, "notes": ["A shallow level's depth isn't the hybrid's own, since the model takes its mass and permittivity from the study in r²SCAN.", "The remaining notes are on the crystal's structure and ground state.", "The gap of an oxide of Zn, Cd, In or tetravalent Sn in r²SCAN is often half the real one."], "caution": "Some of these results are doubtful; see the notes after them.", "values": {"host_band_gap_eV": 0.9, "stable_charges": [1, 0], "transition_levels": [{"charges": "+1/0", "above_valence_band_eV": 0.9, "below_conduction_band_eV": 0.0, "kind": "shallow donor"}]}, "structure": {"cell": {"a": 4.706}, "sites": [["Cd", "4a", 0, 0, 0], ["O", "4b", 0.5, 0.5, 0.5]], "relaxed_in": "r²SCAN", "starting_structure": "a measured one from the Crystallography Open Database"}, "ground_state": {"method": "r²SCAN", "program": "our DFT code", "energy_above_hull_meV_per_atom": 0, "magnetic_order": "none"}, "notes_on_the_results": {"notes": ["Charges from +1 to −1 were calculated, in a supercell of 54 atoms whose images lie 10.0 Å apart. There, at one mean-value k-point, away from Γ, VASP relaxed nine defect structures with PBEsol, and then, with r²SCAN, the best at each charge that the defect held. A relaxation stops, often at its first step in the second functional, once it is predicted to gain under 4 meV more in the first or 8 meV in the second, and that gain is counted. One that runs out of steps may have up to 50 meV left. The size correction (after Kumagai and Oba) uses a static permittivity of 17.4. That permittivity may not be converged.", "VASP then relaxed the perfect cell and two of the defect's structures in HSE06, on the same lattice. The perfect cell's atoms hardly moved. The valence-band top is the perfect cell's highest level, moved by r²SCAN's step from its k-point to the true top, and the gap of 0.9 eV is HSE06's by our DFT code.", "With r²SCAN, VASP also relaxed the states that are stable or nearly so in a larger supercell, of 128 atoms whose images lie 13.3 Å apart, and corrected them likewise. That changed their energies by 0.00 eV at +1. HSE06 wasn't run in that cell, and its energies at those charges are given the same changes.", "As the Fermi level rises through the gap, the defect's charge goes from +1 to 0. (+1/0) is shallow: no deeper state of its electron was found, and a hydrogen-like model with a calculated band mass of 0.15 free-electron masses binds it by under 0.01 eV. No negative state was found to be stable in the gap.", "Counting from the valence-band top, the study from r²SCAN's energies, in the same gap, has (+1/0) shallow, under 0.01 eV from the conduction-band bottom by a hydrogen-like model.", "At a charge of +1, it has 6 O at 2.22 Å, where Cd had 6 O at 2.35 Å.", "In HSE06 some of the charge is in a band at a charge of 0, so that state is left out.", "The defect's own relaxation in HSE06 gained 0.01 eV at +1.", "At a charge of −1 the extra electrons spread widely from each of the search's usual starting structures that settled in PBEsol, whose conduction band lies too low. So three distorted starting structures were relaxed again at a k-point where that band lies 1.19 eV higher. None gave a settled structure with those electrons localised in the gap. A DX centre isn't ruled out.", "These further numbers aren't settled. A state at a charge of 0 isn't counted, since some of the charge is in a band. If it is counted, then by HSE06's own states, at +1 and 0, (+1/0) lies 1.23 eV inside the conduction band. The energy of so spread an electron depends on the cell. At its one k-point, the perfect crystal's lowest empty level lies 1.58 eV above the conduction-band bottom, and the electron gains up to 0.19 eV by exchange with itself.", "With so narrow a gap in r²SCAN the bands are far from parabolic, so the band mass is rough, and so is a shallow level's depth. Only the nearest neighbours are listed, so longer bonds may be left out.", "The remaining notes are on the crystal's structure and ground state.", "Learned potentials relaxed some other structures of this formula and put them higher, and DFT didn't calculate them, so one may still be lower."]}, "run_times": {"this_property": ["Our DFT code, r²SCAN single point, 2 runs (2 atoms): 4 s (7×7×7 k-mesh) and 4 s (11×11×11 k-mesh) on 4 vCPUs (AMD EPYC).", "Our DFT code, r²SCAN single point with band energies, 3 runs (2 atoms): from 6 s (10×10×10 k-mesh, bands at 5 k-points) to 7 s (10×10×10 k-mesh, bands at 146 k-points) on 4 vCPUs (Intel Xeon), summing to 19 s.", "Our DFT code, HSE06 single point (2 atoms, 8×8×8 k-mesh): 4 s on 16 vCPUs (AMD EPYC).", "Our DFT code, r²SCAN DFPT Γ-point phonons, permittivity and Born charges with their ground state (2 atoms, 10×10×10 k-mesh, further k-points of its own for the field's response): 27 s on 4 vCPUs (Intel Xeon).", "pydefect, finite-size charge corrections, 10 runs: 2 to 3 s each on 4 vCPUs, summing to 26 s.", "Its runs, timed or not, include those on the perfect crystal, and the semilocal search for the defect's structures."]}}